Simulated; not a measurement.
{"formula": "KBi4F13", "space_group": "I-4", "property": "point defect", "of": {"defect": "S on F's site", "site": ["F", "8g", 0.118, 0.7664, 0.2759]}, "method": {"name": "DD-RSH-CAM supercell at one k-point, with the atoms held where r²SCAN left them after a search in PBEsol, and corrected for its size", "program": "VASP 6.6.1, with our DFT code for the band gap and the permittivities, and pydefect 0.10.1 for the correction", "known_error": "Four deep acceptors' levels were 0.4 to 1.2 eV deeper than measured."}, "notes": ["In our tests on seven alkali halides, DD-RSH-CAM's gap was within 0.45 eV of the measured one in five, and 0.8 and 1.3 eV too wide in the two fluorides. So this gap may be too wide, and levels may lie nearer one edge or both than is given.", "The remaining notes are on the crystal's structure and ground state.", "Without spin–orbit coupling, the gap in r²SCAN of a compound of Pb, Bi or Po can be far wider than the real one, as it is in PbTe and Bi₂Te₃.", "With spin–orbit coupling a gap in r²SCAN is usually too narrow, so it needn't be nearer the real one than the gap without."], "caution": "Some of these results are doubtful; see the notes after them.", "structure": {"cell": {"a": 9.131, "c": 6.227}, "sites": [["K", "2a", 0, 0, 0], ["Bi", "8g", 0.0552, 0.2998, 0.5072], ["F", "2c", 0, 0.5, 0.25], ["F", "8g", 0.0636, 0.3579, 0.893], ["F", "8g", 0.0879, 0.8561, 0.6723], ["F", "8g", 0.118, 0.7664, 0.2759]], "relaxed_in": "r²SCAN", "starting_structure": "a guess, made by putting other elements into another crystal's structure, and relaxing or resizing it with learned potentials"}, "values": {"host_band_gap_eV": 8.64, "stable_charges": [3, -1], "further_charges_may_be_stable": true, "transition_levels": [{"charges": "+3/-1", "above_valence_band_eV": 4.25, "below_conduction_band_eV": 4.39}]}, "ground_state": {"method": "r²SCAN", "program": "our DFT code", "energy_above_hull_meV_per_atom": 0, "magnetic_order": "none"}, "notes_on_the_results": {"notes": ["Charges from +3 to −1 were calculated, in a supercell of 72 atoms whose images lie 11.1 Å apart. There, at one mean-value k-point, away from Γ, VASP relaxed 19 defect structures with PBEsol, and then, with r²SCAN, the best at each charge that the defect held. A relaxation stops, often at its first step in the second functional, once it is predicted to gain under 4 meV more in the first or 8 meV in the second, and that gain is counted. One that runs out of steps may have up to 50 meV left. The size correction (after Kumagai and Oba) uses a static permittivity of 19 to 31 by axis. Of three sites it is on the one that is lowest at a charge of −1, by 0.06 and 0.27 eV in PBEsol. Its other charges were started only there, and on another site its levels may differ. Of the four sites that F has, only three were calculated.", "VASP then ran DD-RSH-CAM on five of the defect's structures and on the perfect cell, with the atoms held. Those are the states that were stable in r²SCAN or might become so, and the hybrid hasn't tested any other charge. The valence-band top is the perfect cell's highest level, moved by r²SCAN's step from its k-point to the true top, and the gap of 8.6 eV is DD-RSH-CAM's by our DFT code. These values leave out spin–orbit coupling, which narrows the ground state's gap by 0.80 eV. DD-RSH-CAM's share of exact exchange falls from 100% at short range to 33% at long range, which is the inverse of the crystal's electronic permittivity, and is half way between at 0.4 Å.", "As the Fermi level rises through the gap, the defect's charge goes from +3 to −1. (+3/−1) lies 4.25 eV above the valence-band top and 4.39 eV below the conduction-band bottom. It takes more than one electron at once (negative U), and there the charge +2 lies 0.88 eV higher, +1 lies 0.67 eV higher and 0 lies 0.23 eV higher.", "Counting from the valence-band top, the study from r²SCAN's energies, in HSE06's gap of 6.6 eV, has (+3/−1) at 2.72 eV. That puts (+3/−1) 3.88 eV below HSE06's conduction-band bottom.", "At a charge of −1, it has 3 Bi at 2.56 to 2.65 Å, 8 F at 2.80 to 3.10 Å and 1 K at 3.07 Å, where F had 3 Bi at 2.22 to 2.72 Å, 8 F at 2.62 to 3.12 Å and 1 K at 2.94 Å, and lies 0.3 Å off the site. At a charge of +3, it has 3 F at 1.62 to 1.89 Å, where F had 3 Bi at 2.22 to 2.72 Å, 2 F at 2.62 to 2.67 Å and 1 K at 2.94 Å (of which 1 K is now 3.86 Å away and 3 Bi are now 2.72 to 3.49 Å away), and lies 1.2 Å off the site, and one Bi atom has moved 1.5 Å away from the defect's site.", "At a charge of +3, DD-RSH-CAM leaves a force of 1.8 eV/Å, net of any in the perfect cell, on an atom, so that state might gain up to some tenths of an eV by relaxing.", "No charge more positive than +3 was calculated, though it may reach one, so a level may be missing. Only the nearest neighbours are listed, so longer bonds may be left out."]}, "run_times": {"this_property": ["Our DFT code, r²SCAN DFPT permittivity and Born charges with their ground state (18 atoms, 32 k-points, further k-points of its own for the field's response): 6 s on 16 vCPUs (AMD EPYC).", "Our DFT code, RPA@r²SCAN dielectric matrix at one q-point with its ground state (18 atoms, 3 k-points, 1,083 empty bands, 150 eV screening cutoff): 56 s on 16 vCPUs (Intel Xeon).", "Our DFT code, DD-RSH-CAM single point (18 atoms, 3×3×3 k-mesh): 66 s on 16 vCPUs (Intel Xeon).", "Our DFT code, DD-RSH-CAM's screened stand-in single point with band energies (18 atoms, 3×3×3 k-mesh, bands at 3 k-points): 1.9 min on 16 vCPUs (Intel Xeon).", "Our DFT code, HSE06 single point with band energies (18 atoms, 3×3×3 k-mesh, bands at 3 k-points): 64 s on 16 vCPUs (Intel Xeon).", "Our DFT code, r²SCAN single point with band energies (18 atoms, 5×5×5 k-mesh, bands at 4 k-points): 26 s on 4 vCPUs (Intel Xeon).", "Our DFT code, r²SCAN DFPT Γ-point phonons, permittivity and Born charges with their ground state (18 atoms, 32 k-points, further k-points of its own for the field's response): 33 s on 16 vCPUs (AMD EPYC).", "pydefect, finite-size charge corrections, 24 runs: 2 to 4 s each on 4 vCPUs, summing to 59 s.", "Its runs, timed or not, include those on the perfect crystal, and the semilocal search for the defect's structures."]}}